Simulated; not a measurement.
{"formula": "Sc2PtSi2", "space_group": "P4/mbm", "property": "Bader charges", "method": {"name": "r²SCAN, with Bader's analysis of the density", "program": "our DFT code", "known_error": "In our tests on over 100 crystals, our DFT code's and VASP's mean charges of an element differed by 0.01 e in the median, and by about 0.3 e at most, in perchlorates, where our DFT code's match a calculation with all the electrons."}, "notes": ["A Bader charge is not an oxidation state: in a salt it's usually smaller, and in an alloy it also counts how the atoms share the space.", "Our own script averages the atoms' charges, and gives any maximum of the density on a bond between two like atoms of a non-metal or metalloid to those atoms.", "Electrons between the atoms, as in an electride, count as an atom's unless the density has a maximum there.", "The values leave out spin–orbit coupling."], "structure": {"cell": {"a": 6.282, "c": 4.24}, "sites": [["Sc", "4g", 0.1709, 0.6709, 0], ["Pt", "2b", 0, 0, 0.5], ["Si", "4h", 0.3652, 0.8652, 0.5]], "relaxed_in": "r²SCAN", "starting_structure": "a calculated one from the Open Quantum Materials Database"}, "values": {"mean_charges_e": {"Sc": 1.5, "Pt": -1.95, "Si": -0.52}, "mean_basin_volumes_Å3": {"Sc": 11.2, "Pt": 26.3, "Si": 17.5}}, "ground_state": {"method": "r²SCAN", "program": "our DFT code", "energy_above_hull_meV_per_atom": 2, "magnetic_order": "none"}, "run_times": {"this_property": ["Our DFT code, r²SCAN single point with Bader charges (10 atoms, 512 k-points): 24 s on 4 vCPUs (AMD EPYC)."]}}